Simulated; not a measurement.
{"series": "Ions by the loss of PMe3 from MMe3(PMe3), in the gas", "what_changes": "the central atom, M", "about": "These values are gathered from the members' own records, and the series may have further members that aren't given here. A pair of members is compared in the methods that have both. The methods disagree on it if two put it in opposite orders, each by more than any stated margin, and it's otherwise too close to tell if one is within that margin. Signs are counted likewise. A percentage is null where the mean size is within the margin. Agreement between methods doesn't show that they're right.", "quantities": [{"quantity": "the threshold at 0 K of dissociative ionisation, in eV", "methods_and_checks": ["A threshold is the least energy that an electron has to bring for the parts at rest, with no barrier or resonance calculated, and a negative one means that the step gives out energy. Single points in PySCF, in a triple-zeta basis with diffuse functions (quadruple zeta for CCSD(T)), on ωB97X-D3(BJ) structures, with a shared spin–orbit shift and, unless the value is vertical, zero-point energy. A member may never have been made. Each ion has the lowest form that any start reached. Other isomers weren't searched for, and may lie lower. The check that follows covers only the members that are marked as within it. On 16 measured thresholds of dissociative ionisation (of halomethanes, three hydrides and three carbonyls), ωB97M-V is off by a mean of 0.25 eV (2.1%), which passes the limit of 3% that was set beforehand, as do its trends."], "members": [{"member": "e⁻ + AuMe3(PMe3) → AuMe3⁺ + PMe3 + 2 e⁻", "ωB97M-V": 10.02, "PBE0-D3(BJ)": 9.91, "r²SCAN-D4": 9.76, "B2GP-PLYP-D3(BJ)": 10.02, "CCSD(T)": 9.99}, {"member": "e⁻ + BMe3(PMe3) → BMe3⁺ + PMe3 + 2 e⁻", "ωB97M-V": 10.45, "PBE0-D3(BJ)": 10.44, "r²SCAN-D4": 10.22, "B2GP-PLYP-D3(BJ)": 10.53, "CCSD(T)": 10.69}, {"member": "e⁻ + AlMe3(PMe3) → AlMe3⁺ + PMe3 + 2 e⁻", "ωB97M-V": 9.76, "PBE0-D3(BJ)": 9.76, "r²SCAN-D4": 9.63, "B2GP-PLYP-D3(BJ)": 9.8, "CCSD(T)": 9.89}, {"member": "e⁻ + GaMe3(PMe3) → GaMe3⁺ + PMe3 + 2 e⁻", "ωB97M-V": 9.29, "PBE0-D3(BJ)": 9.27, "r²SCAN-D4": 9.17, "B2GP-PLYP-D3(BJ)": 9.35}, {"member": "e⁻ + InMe3(PMe3) → InMe3⁺ + PMe3 + 2 e⁻", "ωB97M-V": 8.76, "PBE0-D3(BJ)": 8.68, "r²SCAN-D4": 8.53, "B2GP-PLYP-D3(BJ)": 8.76}], "agreement": {"margin": 0.05, "all methods": {"on_each_member's_sign": {"agree": 5, "disagree": 0}, "on_each_pair's_order": {"agree": 10, "disagree": 0}}, "PBE0-D3(BJ) against ωB97M-V": {"on_each_member's_sign": {"agree": 5, "disagree": 0}, "on_each_pair's_order": {"agree": 10, "disagree": 0}, "mean_difference": -0.044, "mean_absolute_difference_as_percent_of_the_mean_size": 0.5, "mean_absolute_difference_in_changes_between_members_as_percent_of_their_mean_size": 7.1}, "r²SCAN-D4 against ωB97M-V": {"on_each_member's_sign": {"agree": 5, "disagree": 0}, "on_each_pair's_order": {"agree": 10, "disagree": 0}, "mean_difference": -0.194, "mean_absolute_difference_as_percent_of_the_mean_size": 2.0, "mean_absolute_difference_in_changes_between_members_as_percent_of_their_mean_size": 9.2}, "B2GP-PLYP-D3(BJ) against ωB97M-V": {"on_each_member's_sign": {"agree": 5, "disagree": 0}, "on_each_pair's_order": {"agree": 10, "disagree": 0}, "mean_difference": 0.036, "mean_absolute_difference_as_percent_of_the_mean_size": 0.4, "mean_absolute_difference_in_changes_between_members_as_percent_of_their_mean_size": 5.4}, "CCSD(T) against ωB97M-V": {"on_each_member's_sign": {"agree": 3, "disagree": 0}, "on_each_pair's_order": {"agree": 3, "disagree": 0}, "mean_difference": 0.113, "mean_absolute_difference_as_percent_of_the_mean_size": 1.3, "mean_absolute_difference_in_changes_between_members_as_percent_of_their_mean_size": 39.1}}}, {"quantity": "the threshold at 0 K of dissociative attachment, with the electron on what remains, in eV", "methods_and_checks": ["A threshold is the least energy that an electron has to bring for the parts at rest, with no barrier or resonance calculated, and a negative one means that the step gives out energy. Single points in PySCF, in a triple-zeta basis with diffuse functions (quadruple zeta for CCSD(T)), on ωB97X-D3(BJ) structures, with a shared spin–orbit shift and, unless the value is vertical, zero-point energy. A member may never have been made. Each ion has the lowest form that any start reached. Other isomers weren't searched for, and may lie lower. Thresholds of attachment aren't checked against measurements."], "members": [{"member": "e⁻ + AuMe3(PMe3) → AuMe3⁻ + PMe3", "ωB97M-V": 0.59, "PBE0-D3(BJ)": 0.71, "r²SCAN-D4": 0.65, "B2GP-PLYP-D3(BJ)": 0.76, "CCSD(T)": 0.61}, {"member": "e⁻ + AlMe3(PMe3) → AlMe3⁻ + PMe3", "ωB97M-V": 1.06, "PBE0-D3(BJ)": 1.01, "r²SCAN-D4": 0.91, "B2GP-PLYP-D3(BJ)": 1.08, "CCSD(T)": 0.95}, {"member": "e⁻ + GaMe3(PMe3) → GaMe3⁻ + PMe3", "ωB97M-V": 0.91, "PBE0-D3(BJ)": 0.95, "r²SCAN-D4": 0.86, "B2GP-PLYP-D3(BJ)": 1.02}, {"member": "e⁻ + InMe3(PMe3) → InMe3⁻ + PMe3", "ωB97M-V": 0.49, "PBE0-D3(BJ)": 0.54, "r²SCAN-D4": 0.41, "B2GP-PLYP-D3(BJ)": 0.61}], "agreement": {"margin": 0.05, "all methods": {"on_each_member's_sign": {"agree": 4, "disagree": 0}, "on_each_pair's_order": {"agree": 5, "disagree": 0, "too_close_to_tell": 1}}, "PBE0-D3(BJ) against ωB97M-V": {"on_each_member's_sign": {"agree": 4, "disagree": 0}, "on_each_pair's_order": {"agree": 6, "disagree": 0}, "mean_difference": 0.04, "mean_absolute_difference_as_percent_of_the_mean_size": 8.5, "mean_absolute_difference_in_changes_between_members_as_percent_of_their_mean_size": 25.6}, "r²SCAN-D4 against ωB97M-V": {"on_each_member's_sign": {"agree": 4, "disagree": 0}, "on_each_pair's_order": {"agree": 5, "disagree": 0, "too_close_to_tell": 1}, "mean_difference": -0.055, "mean_absolute_difference_as_percent_of_the_mean_size": 11.1, "mean_absolute_difference_in_changes_between_members_as_percent_of_their_mean_size": 32.5}, "B2GP-PLYP-D3(BJ) against ωB97M-V": {"on_each_member's_sign": {"agree": 4, "disagree": 0}, "on_each_pair's_order": {"agree": 6, "disagree": 0}, "mean_difference": 0.105, "mean_absolute_difference_as_percent_of_the_mean_size": 13.8, "mean_absolute_difference_in_changes_between_members_as_percent_of_their_mean_size": 22.7}, "CCSD(T) against ωB97M-V": {"on_each_member's_sign": {"agree": 2, "disagree": 0}, "on_each_pair's_order": {"agree": 1, "disagree": 0}, "mean_difference": -0.045, "mean_absolute_difference_as_percent_of_the_mean_size": 7.9, "mean_absolute_difference_in_changes_between_members_as_percent_of_their_mean_size": 27.7}}}]}